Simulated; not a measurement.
{"formula": "Ca2AcPaP4", "space_group": "P2/m", "property": "band gap", "method": {"name": "HSE06, without phonons or spin–orbit coupling, but for the values that name the coupling", "program": "dft", "known_error": "In our three tests on gaps that end in an empty f level, HSE06 without spin–orbit coupling lay 0 to 1.1 eV above the measured optical gap."}, "notes": ["The change that spin–orbit coupling makes to the gap is from HSE06 made self-consistent with it.", "Coordinates of k are in the reciprocal axes of the conventional cell.", "The remaining notes are on the crystal's structure and ground state.", "Few compounds of Pa have been made, so a missing competing phase is likelier than usual."], "values": {"band_gap_eV": 0.73, "gap_type": "indirect", "valence_top_at": "zone-boundary point k = (0.5, 0, −0.5)", "conduction_bottom_at": "Γ", "least_direct_gap_eV": 0.92, "least_direct_gap_at": "Γ", "band_gap_with_spin_orbit_eV": 0.7, "least_direct_gap_with_spin_orbit_eV": 0.81}, "structure": {"cell": {"a": 7.121, "b": 4.212, "c": 7.329, "beta": 109.81}, "sites": [["Ca", "1a", 0, 0, 0], ["Ca", "1f", 0, 0.5, 0.5], ["Ac", "1e", 0.5, 0.5, 0], ["Pa", "1g", 0.5, 0, 0.5], ["P", "2m", 0.2587, 0, 0.7248], ["P", "2n", 0.2661, 0.5, 0.2757]], "relaxed_in": "r²SCAN+rVV10", "starting_structure": "a calculated one from the Alexandria database"}, "ground_state": {"method": "r²SCAN+rVV10", "program": "dft", "energy_above_hull_meV_per_atom": 69, "band_gap_eV": 0.51, "band_gap_with_spin_orbit_eV": 0.48, "magnetic_order": "none"}, "notes_on_the_results": {"notes": ["The coupling changes the ground state's gap by at most a third, and on average narrows its direct gaps by under a third of the least one, so the bands are taken not to be inverted by it."]}, "run_times": {"this_property": ["HSE06 single point with band energies, 2 runs (8 atoms): 3.4 min (45 k-points, bands at 7 k-points) and 4.9 min (80 k-points, bands at 5 k-points) on 16 vCPUs (Intel Xeon).", "HSE06+SOC single point with band energies (8 atoms, 45 k-points, bands at 1 k-point): 5.1 min on 32 vCPUs (Intel Xeon).", "Together these used 4.9 vCPU-hours."]}}